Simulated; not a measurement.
{"formula": "BiCuSF2", "space_group": "Cmcm", "property": "band gap under pressure", "method": {"name": "r²SCAN, from cells of slightly less and more volume with the shape and atoms relaxed, at 0 K", "program": "dft", "known_error": "In our tests of r²SCAN on nine mostly stiff crystals without moments, the gap's dE/d ln V was on average 1.0 eV from the measured one and its dE/dP 7 meV per GPa, though a soft crystal's error per GPa can be many times that."}, "notes": ["The slopes leave out spin–orbit coupling, which can change them.", "The remaining notes are on the crystal's structure and ground state.", "r²SCAN puts Cu's and Ag's filled d levels too high, so such a compound's gap is typically 1 to 2 eV too narrow, and can close.", "With spin–orbit coupling a gap in r²SCAN is usually too narrow, so it needn't be nearer the real one than the gap without."], "caution": "Some of these results are doubtful; see the notes after them.", "structure": {"cell": {"a": 3.864, "b": 12.629, "c": 7.251}, "sites": [["Bi", "4c", 0, 0.2607, 0.25], ["Cu", "4a", 0, 0, 0], ["S", "4c", 0, 0.913, 0.25], ["F", "8f", 0, 0.3142, 0.5604]], "relaxed_in": "r²SCAN", "starting_structure": "a calculated one from the Open Quantum Materials Database"}, "values": {"gap_slope_with_pressure_meV_per_GPa": -20.3, "gap_slope_with_log_volume_eV": 0.73, "least_direct_gap_slope_with_log_volume_eV": 0.73, "hydrostatic_bulk_modulus_GPa": 36.3}, "ground_state": {"method": "r²SCAN", "program": "dft", "energy_above_hull_meV_per_atom": 72, "band_gap_eV": 1.91, "band_gap_with_spin_orbit_eV": 1.58, "magnetic_order": "none"}, "notes_on_the_results": {"notes": ["With 2% less and more volume (steps of 0.02 in ln V), and the shape and atoms relaxed, the pressure changes by +0.75 and −0.70 GPa, which is a bulk modulus of 36.3 GPa. Each 1% of volume changes a by 0.22%, b by 0.91% and c by −0.12%.", "The r²SCAN gap changes by −15 meV when squeezed and by +14 meV when stretched, so dE/d ln V is 0.73 eV and dE/dP is −20.3 meV per GPa.", "The least direct gap changes by −15 meV when squeezed and by +14 meV when stretched, so its dE/d ln V is 0.73 eV and its dE/dP is −20.2 meV per GPa.", "Its elastic constants didn't settle whether the structure is mechanically stable, and these results are for it with its symmetry kept.", "A slope of under 1 eV in the volume is within the method's error, so even its sign is unsure."]}, "run_times": {"this_property": ["r²SCAN relaxation in a fixed cell, 6 runs (10 atoms, 240 k-points): from 4 s (1 step) to 18 s (4 steps) on 16 vCPUs, summing to 73 s.", "r²SCAN single point with band energies, 3 runs (10 atoms, 48 k-points, bands at 49 k-points): 18 to 22 s each on 4 vCPUs (Intel Xeon), summing to 62 s.", "Together these used 24 vCPU-minutes."]}}